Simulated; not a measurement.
{"formula": "In6MoO12", "space_group": "R-3", "property": "point defect", "of": {"defect": "N on O's site", "site": ["O", "18f", 0.0172, 0.1768, 0.8814]}, "method": {"name": "HSE06 supercell at one k-point, with the atoms held where r²SCAN left them after a search in PBEsol, and corrected for its size", "program": "VASP 6.6.1, with our DFT code for the band gap and the permittivities, and pydefect 0.10.1 for the correction"}, "notes": ["In such a compound of Mo, HSE06's gap may be too wide as well as too narrow, and the levels' depths err with it.", "The remaining notes are on the crystal's structure and ground state.", "The gap in r²SCAN is typically 20 to 30% too narrow, by our tests."], "caution": "Some of these results are doubtful; see the notes after them.", "values": {"host_band_gap_eV": 3.67, "stable_charges": [3, -1], "further_charges_may_be_stable": true, "transition_levels": [{"charges": "+3/-1", "above_valence_band_eV": 2.14, "below_conduction_band_eV": 1.53}]}, "structure": {"cell": {"a": 9.508, "c": 8.951}, "sites": [["In", "18f", 0.0336, 0.2497, 0.6445], ["Mo", "3a", 0, 0, 0], ["O", "18f", 0.0172, 0.1768, 0.8814], ["O", "18f", 0.0195, 0.2187, 0.3946]], "relaxed_in": "r²SCAN", "starting_structure": "a calculated one from the Alexandria database"}, "ground_state": {"method": "r²SCAN", "program": "our DFT code", "energy_above_hull_meV_per_atom": 32, "magnetic_order": "none"}, "notes_on_the_results": {"notes": ["Charges from +3 to −1 were calculated, in a supercell of 76 atoms whose images lie 9.5 Å apart. There, at one mean-value k-point, away from Γ, VASP relaxed 17 defect structures with PBEsol, and then, with r²SCAN, the best at each charge that the defect held. A relaxation stops, often at its first step in the second functional, once it is predicted to gain under 4 meV more in the first or 8 meV in the second, and that gain is counted. One that runs out of steps may have up to 50 meV left. The size correction (after Kumagai and Oba) uses a static permittivity of 21 to 99 by axis. Of two sites it is on the one that is lowest at a charge of −1, by 0.49 eV in PBEsol. Its other charges were started only there, and on another site its levels may differ.", "VASP then ran HSE06 on five of the defect's structures and on the perfect cell, with the atoms held. Those are the states that were stable in r²SCAN or might become so, and the hybrid hasn't tested any other charge. The valence-band top is the perfect cell's highest level, moved by r²SCAN's step from its k-point to the true top, and the gap of 3.7 eV is HSE06's by our DFT code.", "As the Fermi level rises through the gap, the defect's charge goes from +3 to −1. (+3/−1) lies 2.14 eV above the valence-band top and 1.53 eV below the conduction-band bottom. It takes more than one electron at once (negative U), and there the charge +2 lies 0.21 eV higher, +1 lies 0.37 eV higher and 0 lies 0.89 eV higher.", "Counting from the valence-band top, the study from r²SCAN's energies, in the same gap, has (+3/−1) at 2.02 eV.", "At a charge of −1, it has 1 Mo at 1.75 Å and 2 In at 2.20 to 2.39 Å, where O had 1 Mo at 1.92 Å and 2 In at 2.21 to 2.29 Å. At a charge of +3, it has 2 O at 1.42 to 1.49 Å, 1 Mo at 1.98 Å and 1 In at 2.29 Å, where O had 1 Mo at 1.92 Å and 2 In at 2.21 to 2.29 Å (of which 1 In is now 3.64 Å away), and lies 1.4 Å off the site, and one O atom has moved 0.8 Å towards the defect's site.", "At a charge of +3, HSE06 leaves a force of 1.3 eV/Å, net of any in the perfect cell, on an atom, so that state might gain up to some tenths of an eV by relaxing.", "No charge more positive than +3 was calculated, though it may reach one, so a level may be missing. Only the nearest neighbours are listed, so longer bonds may be left out."], "on_the_method": {"known_error": "Only two deep acceptors' levels were checked, which were 0.06 and 0.13 eV deeper than measured."}}, "run_times": {"this_property": ["Our DFT code, r²SCAN single point (19 atoms, 54 k-points): 9 s on 4 vCPUs (Intel Xeon 6975P-C).", "Our DFT code, HSE06 single point with band energies (19 atoms, 54 k-points, bands at 3 k-points): 57 s on 16 vCPUs (AMD EPYC).", "Our DFT code, r²SCAN single point with band energies (19 atoms, 100 k-points, bands at 4 k-points): 5 s on 16 vCPUs (Intel Xeon).", "Our DFT code, r²SCAN DFPT Γ-point phonons, permittivity and Born charges with their ground state (19 atoms, 81 k-points, further k-points of its own for the field's response): 62 s on 16 vCPUs (AMD EPYC).", "Our DFT code, r²SCAN DFPT Γ-point phonons with their ground state (19 atoms, 275 k-points): 84 s on 16 vCPUs (AMD EPYC).", "pydefect, finite-size charge corrections, 22 runs: 2 to 3 s each on 4 vCPUs, summing to 54 s.", "Its runs, timed or not, include those on the perfect crystal, and the semilocal search for the defect's structures."]}}